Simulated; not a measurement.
{"formula": "TiO2", "space_group": "P4_2/mnm", "property": "point defect", "of": {"defect": "Au on Ti's site"}, "method": {"name": "r²SCAN supercell at one k-point, searched from several starting structures in PBEsol, corrected for its size, and set against HSE06's band edges, with the energies of the states that are stable or nearly so from a larger supercell of 192 atoms", "program": "VASP 6.6.1, with our DFT code for the band edges and the permittivity, and pydefect 0.10.1 for the correction", "known_error": "Twenty-nine levels of Ti to Cu, nearly all in tetrahedral semiconductors, were 0.2 eV from measured ones on average, but both in gaps of over 3.5 eV were 0.8 too high; formation energies were 0.5 eV off for Schottky and Frenkel pairs, nearly all in halides, and a like calculation of neutral oxygen vacancies was 0.8 eV off; those tests had no larger supercell and no 4d or 5d guest."}, "notes": ["Charges from +1 to −3 were calculated, in a supercell of 78 atoms whose images lie 9.7 Å apart. There, at one mean-value k-point, away from Γ, VASP relaxed 23 defect structures with PBEsol, and then, with r²SCAN, the best at each charge that the defect held. A relaxation stops, often at its first step in the second functional, once it is predicted to gain under 4 meV more in the first or 8 meV in the second, and that gain is counted. One that runs out of steps may have up to 50 meV left. The size correction (after Kumagai and Oba) uses a static permittivity of over 200.", "Where Au has a partly filled d or f shell, its levels are less sure, since r²SCAN misplaces such a shell.", "Spin–orbit coupling is left out, though it is strong in the 5d shell of Au, so any level or spin that involves that shell is less sure.", "The remaining notes are on the crystal's structure and ground state.", "A real form can lie above another if it is made at high pressure or temperature. DFT can also misrank two forms, as r²SCAN puts rutile above anatase, and hcp Co above bcc.", "The gap in r²SCAN is typically 20 to 30% too narrow, by our tests."], "caution": "Some of these results are doubtful; see the notes after them.", "values": {"host_band_gap_eV": 3.38, "stable_charges": [1, -1, -2, -3], "further_charges_may_be_stable": true, "transition_levels": [{"charges": "+1/-1", "above_valence_band_eV": 1.65, "below_conduction_band_eV": 1.73}, {"charges": "-1/-2", "above_valence_band_eV": 2.22, "below_conduction_band_eV": 1.17}, {"charges": "-2/-3", "above_valence_band_eV": 2.44, "below_conduction_band_eV": 0.95}], "formation_energy_with_fermi_level_at_valence_band_top_eV": {"+1": 1.68, "0": 3.35, "-1": 4.99, "-2": 7.2, "-3": 9.64}, "formation_energy_with_fermi_level_in_mid_gap_eV": 3.3, "growth_for_these_energies": {"favours_the_defect": "most", "chemical_potentials_from_elements_at_0_K_eV": {"Au": 0.0, "Ti": -7.74}, "in_equilibrium_with": ["elemental Au", "O₂ gas at 1000 K and 1 bar"]}, "unpaired_electrons": {"+1": 0, "-1": 0, "-2": 1, "-3": 0}, "capture_of_a_carrier": {"charge_before": 1, "captures": "electron", "zero_phonon_line_eV": 1.72, "relaxation_energy_eV": 0.78, "mean_phonon_energy_meV": 77, "huang_rhys_factor": 10.1, "classical_barrier_to_nonradiative_capture_eV": 0.28, "emission_peak_if_radiative_eV": 0.93, "emission_width_at_300_K_eV": 0.61}}, "structure": {"cell": {"a": 4.597, "c": 2.954}, "sites": [["Ti", "2a", 0, 0, 0], ["O", "4f", 0.3046, 0.3046, 0]], "relaxed_in": "r²SCAN", "starting_structure": "a measured one from the Crystallography Open Database"}, "ground_state": {"method": "r²SCAN", "program": "our DFT code", "energy_above_hull_meV_per_atom": 14, "magnetic_order": "none"}, "notes_on_the_results": {"notes": ["Aligned by the mean electrostatic potential, HSE06's valence-band top lies 0.62 eV below r²SCAN's, and its conduction-band bottom 0.57 eV above r²SCAN's, whose gap is 2.19 eV with the supercell's settings. Unless it is said below, a deep level stays put while those edges move, so its depth changes by that edge's shift.", "With r²SCAN, VASP also relaxed the states that are stable or nearly so in a larger supercell, of 192 atoms whose images lie 13.0 Å apart, and corrected them likewise. That changed their energies by +0.01 eV at +1, −0.02 eV at 0, −0.01 eV at −1, +0.04 eV at −2 and +0.11 eV at −3. The results include those changes, while the structures, the relaxation that follows a capture and any other state's energy are the first cell's. Counting from the valence-band top, the first cell alone gave (+1/−1) at 1.66 eV; (−1/−2) at 2.16 eV; (−2/−3) at 2.37 eV.", "The level (+1/−1) takes more than one electron at once, but there the charge 0 lies 0.01 eV higher, so near that a negative U isn't shown.", "At a charge of −1, it has 6 O at 1.99 to 2.41 Å, where Ti had 6 O at 1.95 to 1.98 Å. At a charge of −2, with one unpaired electron and 48% of the atoms' spin on one Au, it has 6 O at 2.08 to 2.38 Å, where Ti had 6 O at 1.95 to 1.98 Å. At a charge of +1, it has 6 O at 1.99 Å, where Ti had 6 O at 1.95 to 1.98 Å. At a charge of −3, it has 6 O at 2.12 to 2.29 Å, where Ti had 6 O at 1.95 to 1.98 Å.", "At a charge of +1 the defect can capture an electron from the conduction-band bottom, which frees 1.72 eV. The atoms then move, by 1.3 amu^½ Å in mass-weighted distance, and give 0.78 eV to phonons, so the emission peaks at 0.93 eV. Of that relaxation, 0.25 eV is the correction for the cell's size, mostly for the ions' polarisation beyond it. The motion and its forces are only those within the cell. By the forces that set off that motion, the phonons' mean energy is 77 meV, and so the Huang–Rhys factor is 10. That makes the band 0.58 eV wide at half its height in the cold, and 0.61 eV at 300 K. The two states' parabolas cross 0.28 eV up, which is the classical barrier to capture without light. Any error in HSE06's gap passes into these energies. This capture is at the level (+1/0), 1.67 eV above the valence-band top and 1.72 eV below the conduction-band bottom. That isn't among the levels above, since the state at a charge of 0 misses being stable by 0.01 eV where it comes nearest. In that state, with one unpaired electron and 41% of the atoms' spin on one Au, it has 6 O at 2.01 to 2.11 Å, where Ti had 6 O at 1.95 to 1.98 Å. Stiff modes rule the phonons' mean energy, so the Huang–Rhys factor is a lower bound. This isn't the light of a transition within Au's own d or f shells, which wasn't calculated. In our tests in GaN, this method's emission peaks were 0.15 to 0.9 eV too low.", "O₂ is taken as no richer than at 1000 K and 1 bar, and all else is at 0 K. With the Fermi level less than 0.17 eV below the conduction-band bottom its energy is below zero, so it would form until it had pushed the Fermi level back.", "The charge −2 is stable by only 0.11 eV, which is within this method's error, so it may not be stable at all. Each charge's spin was chosen at a k-point that splits degenerate levels, and in PBEsol unless another came close there, so a higher one may be the true one. Only the nearest neighbours are listed, so longer bonds may be left out. In such a compound of Ti, HSE06's gap may be too wide as well as too narrow, and the levels' depths err with it. The edges' error also passes into the formation energies of charged states, and of those with a shallow or localised carrier.", "The functionals r²SCAN, HSE06 and DD-RSH-CAM agree that this defect can turn positive (a donor level) or negative (an acceptor level), and that it is stable at a charge of +1, −1, −2 and −3. A level counts here however deep it is, and needn't dope the crystal. Further charges may be stable in each. Of the levels that can be compared, (−1/−2) differs most: r²SCAN, HSE06 and DD-RSH-CAM put it 66%, 67% and 59% of the way up their gaps, and differ by 8% of the gap. These results aren't independent: each hybrid starts from r²SCAN's structures and spins and tries no other charge, and r²SCAN takes HSE06's band edges.", "Across a series of dopants on Ti's site in this crystal, r²SCAN, HSE06 and DD-RSH-CAM mostly agree on the trend of the levels that all three give as values. Among 10 dopants, 41 pairs of those levels have the same charges and lie at least 5% of the gap apart in some functional, and all three put 37 of these pairs in the same order. That leaves out any level that one of them doesn't settle, on which they may agree less. On whether a dopant can turn positive, negative, both or neither anywhere in the gap, they agree for 12 of the 13 whose stable charges all three give.", "The remaining notes are on the crystal's structure and ground state.", "The crystal lies 14 meV per atom above another structure of this formula, a measured one (COD 7206075) in space group I4_1/amd."]}, "run_times": {"this_property": ["Our DFT code, r²SCAN single point (6 atoms, 144 k-points): 5 s on 4 vCPUs (AMD EPYC).", "Our DFT code, HSE06 single point with band energies (6 atoms, 200 k-points, bands at 3 k-points): 17 s on 16 vCPUs (AMD EPYC).", "Our DFT code, r²SCAN single point with band energies (6 atoms, 490 k-points, bands at 4 k-points): 9 s on 4 vCPUs (Intel Xeon).", "Our DFT code, r²SCAN DFPT Γ-point phonons, permittivity and Born charges with their ground state (6 atoms, 216 k-points, further k-points of its own for the field's response): 23 s on 4 vCPUs (AMD EPYC).", "Our DFT code, r²SCAN DFPT Γ-point phonons with their ground state (6 atoms, 882 k-points): 14 s on 16 vCPUs (AMD EPYC).", "pydefect, finite-size charge corrections, 37 runs: 1 to 7 s each on 4 vCPUs, summing to 98 s.", "Its runs, timed or not, include those on the perfect crystal, and any on an element, but not those behind its hull of competing phases."]}}